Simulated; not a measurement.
{"material": "amorphous As₃₁Te₅₃Se₁₆", "family": "selector and phase-change alloys", "design": {"base": "Te", "second": "As", "second_percent": 31, "third": "Se", "third_percent": 16, "fourth": null, "fourth_percent": 0}, "nominal_atomic_percent": {"As": 31.0, "Se": 16.0, "Te": 53.0}, "method": "One cell of this glass, which learned potentials quenched from the melt and DFT then relaxed. One cell's values scatter about the glass's. The melts were cooled under a load, which was chosen to bring six trial glasses near their measured densities. So fast a quench leaves more disorder than a real glass has, and the composition may really crystallise or unmix. VASP then calculated the cells in r²SCAN+rVV10 at one k-point, without spin. A cell counts as relaxed if no force is over 0.15 eV/Å. A learned potential proposes how the ions follow a strain or a field, and directions in which it slides are pinned. That can leave one cell's modulus a fifth too high. The moduli are Voigt's averages, an upper bound. Neighbours are counted within 0.4 Å of the sum of their covalent radii but not across four-membered rings, and their means are over the atoms. The mean bond length averages each kind of bond's median. The formation energy is from the elements' crystals and molecules, whose runs had their own cutoff and k-meshes, with no correction. The electrons' responses are plain r²SCAN's. The spectrum is of independent electrons on a finer mesh, with the empty bands raised by HSE06's shift. Tauc's line is fitted where α is 100,000 to 400,000 per cm. The index is at 1550 nm, from that spectrum alone. The index leaves out the defects' absorption, below the Tauc gap or under 0.25 eV in r²SCAN. A nearly gapless cell's index can be a fifth from the others'.", "check_against_measurements": {"summary": "Against measurements on chalcogenide films and glasses, this method's mean error, and its root-mean-square error in a change, were: density 3% low and 4% (32 cases, and 1 with no value); Young's modulus 14% low and 20% (32 cases); index 7% high and 11% (18 cases); dielectric constant κ 4% high and 24% (8 cases, and 2 with no value); Tauc gap 22% low and 29% (27 cases). Over amorphous materials of all sorts, they were 1% high and 2% for 50 bond lengths, and 1% high and 13% for 53 coordination numbers. Between like materials the Tauc gap did no better than predicting no change. There were too few cases to judge dielectric constant κ. No formation energy or thermal conductivity was compared.", "properties": {"density": {"bar": "met", "least_change_taken_as_resolved": "10%"}, "Young's modulus": {"bar": "missed, with an error in a change of 20%, against a bar of 13% and 44% for predicting no change", "least_change_taken_as_resolved": "22%"}, "refractive index": {"bar": "missed, with an error in a change of 11%, against a bar of 3.5% and 22% for predicting no change", "least_change_taken_as_resolved": "13%"}, "mean bond length": {"bar": "missed, with an error in a change of 2.7% among films, against a bar of 2% and 22% for predicting no change", "least_change_taken_as_resolved": "4%"}, "mean coordination number": {"bar": "missed, with an error in a change of 13% (15% among films), against a bar of 10% and 69% for predicting no change", "least_change_taken_as_resolved": "17%"}}, "failed": {"Tauc gap, between like materials": "an error in a change of 29%, against a bar of 9% and 24% for predicting no change"}}, "atoms_in_the_cell": {"As": 32, "Se": 16, "Te": 54}, "density_g_per_cm3": 5.261, "youngs_modulus_gpa": 17.66, "mean_coordination": 2.51, "mean_bond_length_angstrom": 2.669, "formation_energy_ev_per_atom": 0.094, "bulk_modulus_gpa": 14.931, "shear_modulus_gpa": 6.777, "failures": [], "structure_from_the_learned_potential": {"cubic_cell_side_angstrom": 14.808, "positions_angstrom": {"As": [[7.198, 8.735, 10.3], [7.172, 12.667, 8.849], [10.147, 0.326, 1.282], [14.794, 4.115, 7.616], [3.233, 0.085, 0.016], [11.709, 4.262, 14.083], [5.094, 6.704, 5.009], [8.523, 5.746, 5.306], [8.3, 7.349, 8.474], [10.587, 6.203, 12.975], [1.472, 11.204, 5.664], [0.789, 8.217, 4.035], [8.787, 14.417, 6.652], [12.98, 12.837, 9.452], [5.397, 1.726, 2.356], [12.146, 10.363, 1.023], [10.228, 4.668, 3.821], [10.612, 0.585, 5.18], [3.803, 11.329, 0.245], [3.435, 12.961, 13.2], [13.148, 14.568, 13.322], [1.79, 2.915, 2.039], [8.006, 14.374, 10.46], [1.047, 9.727, 7.647], [1.516, 3.26, 10.987], [5.952, 11.575, 10.767], [4.692, 3.614, 11.106], [13.407, 10.012, 7.448], [4.827, 6.892, 14.734], [0.217, 1.115, 1.259], [9.292, 11.096, 13.142], [6.92, 8.451, 2.786]], "Se": [[2.656, 9.768, 4.177], [14.672, 1.67, 13.728], [11.657, 10.703, 13.445], [5.677, 13.458, 12.319], [5.581, 0.541, 0.257], [9.045, 8.946, 11.972], [13.559, 12.435, 7.115], [12.961, 10.524, 9.981], [3.045, 4.302, 9.355], [14.804, 4.509, 2.399], [5.246, 6.063, 7.318], [6.497, 4.943, 4.221], [8.906, 14.436, 14.226], [6.256, 9.823, 6.368], [4.647, 7.924, 2.098], [12.462, 14.11, 0.764]], "Te": [[3.045, 5.429, 3.887], [13.684, 9.953, 4.486], [13.463, 8.096, 0.725], [2.801, 13.573, 2.291], [7.847, 9.117, 0.407], [8.781, 9.445, 6.654], [0.506, 13.666, 10.51], [9.442, 11.263, 8.932], [6.341, 11.843, 0.8], [9.737, 0.713, 8.816], [8.179, 5.231, 12.715], [8.614, 2.128, 13.259], [8.003, 2.025, 2.73], [4.697, 8.498, 8.122], [10.155, 7.203, 0.61], [13.161, 2.507, 2.448], [6.282, 10.926, 3.469], [8.761, 4.701, 9.711], [14.554, 6.951, 9.546], [4.686, 9.536, 13.25], [1.243, 7.387, 6.533], [3.428, 3.322, 5.633], [5.133, 14.344, 3.93], [2.22, 6.569, 14.643], [1.175, 9.344, 0.766], [3.64, 11.327, 9.448], [11.791, 6.781, 3.677], [12.604, 0.956, 6.81], [9.333, 13.01, 2.587], [14.39, 11.789, 1.3], [10.682, 7.066, 9.469], [0.092, 12.563, 13.15], [13.766, 7.491, 12.147], [11.129, 2.469, 12.24], [11.769, 6.892, 6.573], [8.959, 3.736, 6.929], [0.847, 2.387, 5.761], [3.938, 12.196, 6.601], [6.642, 1.173, 5.968], [2.757, 3.484, 14.441], [11.34, 12.96, 4.466], [14.094, 4.93, 13.192], [4.592, 0.893, 8.086], [5.363, 4.164, 0.194], [14.407, 2.307, 9.5], [3.285, 1.278, 11.214], [5.613, 6.738, 11.291], [2.771, 7.07, 10.373], [12.222, 4.009, 6.871], [10.106, 12.922, 11.317], [6.668, 2.594, 9.792], [8.913, 4.608, 1.524], [2.373, 14.508, 6.871], [2.388, 9.667, 11.701]]}}, "structure_relaxed_by_dft": {"cubic_cell_side_angstrom": 14.933, "positions_angstrom": {"As": [[7.314, 8.911, 10.35], [7.271, 12.696, 9.074], [10.302, 0.246, 1.157], [14.684, 4.088, 7.656], [3.119, 14.927, 0.015], [11.842, 4.112, 13.904], [5.244, 6.616, 5.065], [8.65, 5.694, 5.276], [8.333, 7.535, 8.441], [10.697, 6.237, 13.134], [1.511, 11.287, 5.705], [0.966, 8.269, 4.226], [8.622, 14.549, 6.859], [13.337, 13.08, 9.576], [5.264, 1.739, 2.396], [12.037, 10.526, 1.001], [10.195, 4.291, 3.862], [10.501, 0.555, 5.403], [3.774, 11.381, 0.277], [3.431, 12.989, 13.296], [13.323, 14.756, 13.449], [1.905, 2.994, 2.047], [8.097, 14.394, 10.71], [1.21, 9.878, 7.781], [1.393, 3.349, 11.115], [6.023, 11.576, 11.009], [4.553, 3.817, 11.253], [13.667, 10.106, 7.739], [5.454, 6.792, 14.919], [0.209, 1.284, 1.276], [9.358, 11.193, 13.156], [7.221, 8.563, 2.761]], "Se": [[2.838, 9.816, 4.345], [14.837, 1.709, 13.817], [11.71, 10.827, 13.544], [5.692, 13.519, 12.511], [5.427, 0.645, 0.246], [9.257, 9.083, 11.931], [13.741, 12.479, 7.227], [13.25, 10.769, 10.175], [2.878, 4.442, 9.471], [0.172, 4.632, 2.591], [5.278, 6.011, 7.384], [6.587, 4.837, 4.222], [9.188, 14.495, 14.148], [6.169, 9.718, 6.228], [4.991, 7.881, 2.081], [12.661, 14.413, 0.833]], "Te": [[3.065, 5.524, 3.975], [14.112, 10.203, 4.647], [13.413, 8.275, 0.889], [2.89, 13.465, 2.234], [8.194, 9.009, 0.339], [8.711, 9.679, 6.663], [0.734, 13.809, 10.715], [9.604, 11.425, 9.006], [6.324, 11.942, 0.592], [9.451, 0.904, 8.972], [8.312, 5.182, 12.802], [8.91, 2.174, 13.209], [7.904, 1.756, 2.627], [4.848, 8.536, 8.155], [10.314, 7.079, 0.724], [13.273, 2.821, 2.318], [6.427, 11.044, 3.218], [8.613, 4.915, 9.775], [14.661, 7.11, 9.822], [4.277, 9.356, 13.335], [1.328, 7.5, 6.716], [3.175, 3.496, 5.906], [5.034, 14.474, 3.987], [2.901, 6.862, 14.353], [0.966, 9.609, 0.863], [3.864, 11.36, 9.428], [12.078, 6.049, 3.5], [12.515, 0.846, 7.029], [9.48, 13.074, 2.504], [14.332, 11.912, 1.328], [10.781, 7.311, 9.261], [0.095, 12.714, 13.319], [13.857, 7.615, 12.418], [11.266, 2.59, 11.808], [11.662, 6.755, 6.453], [8.752, 3.772, 7.05], [0.67, 2.383, 5.852], [4.284, 12.349, 6.701], [6.584, 1.195, 6.038], [2.805, 3.835, 14.643], [11.291, 13.121, 4.568], [14.231, 5.079, 13.456], [4.604, 1.032, 8.243], [5.539, 4.11, 0.202], [14.368, 2.389, 9.647], [3.237, 1.416, 11.313], [5.741, 7.03, 11.368], [2.613, 7.236, 10.382], [12.113, 3.913, 6.92], [10.296, 13.014, 11.34], [6.621, 2.799, 10.066], [8.923, 4.22, 1.555], [2.549, 14.485, 7.102], [2.177, 9.895, 11.616]]}}, "run_times": ["melt and quench on a learned NEP in LAMMPS, and an anneal on PET-MAD-S 1.6, 6 runs (98 to 102 atoms): 668 to 723 s each on 4 vCPUs (Intel Xeon).", "r²SCAN+rVV10 relaxation in VASP, 6 runs (98 to 102 atoms): 1,027 to 2,093 s each on 16 vCPUs (AMD EPYC, Intel Xeon).", "a step, with no result, 4 runs: 88 to 158 s each on 16 vCPUs (AMD EPYC).", "r²SCAN+rVV10 elastic constants in VASP, 6 runs (98 to 102 atoms): 894 to 2,046 s each on 16 vCPUs (AMD EPYC, Intel Xeon).", "HSE06 levels in VASP, 4 runs (98 to 102 atoms): 189 to 269 s each on 16 vCPUs (AMD EPYC, Intel Xeon).", "r²SCAN optical spectrum in VASP, 4 runs (98 to 102 atoms): 376 to 1,090 s each on 16 vCPUs (AMD EPYC, Intel Xeon)."]}